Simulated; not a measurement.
{"formula": "K2AlP2S7", "space_group": "C2/m", "property": "refractive index and optical absorption", "method": {"name": "r²SCAN+rVV10 by independent particles, moved to HSE06's gap, without excitons, local fields, phonons or spin–orbit coupling", "program": "dft", "known_error": "In our tests on 54 crystals with direct gaps over 1.2 eV, it missed the refractive index measured below the gap by 3% on average, while Abbe numbers were about a quarter too high, and absorption near the edge was often only half the measured."}, "notes": ["Local fields, which are strong in a molecule or a molecular ion, would lower the index most along its bonds, and can halve the birefringence.", "The onsets share the error of HSE06's gap. In our tests on 150 semiconductors to which it gave 1 to 4 eV, HSE06 missed the measured gap by 0.3 eV on average, and was up to about 1 eV too narrow in ionic ones.", "Coordinates of k are in the reciprocal axes of the conventional cell.", "The remaining notes are on the crystal's structure and ground state.", "The gap in r²SCAN+rVV10 is typically 20 to 30% too narrow, by our tests."], "values": {"refractive_index_at_long_wavelengths": 2.12, "electronic_permittivity": 4.5, "refractive_index_at_589_nm": 2.2, "refractive_index_at_589_nm_by_polarisation": {"at 14° from a": 2.06, "at 34° from c": 2.25, "along b": 2.27}, "birefringence_at_long_wavelengths": 0.183, "birefringence_at_589_nm": 0.213, "abbe_number": 20, "onset_of_direct_absorption_at_1_per_μm_eV": 3.76, "onset_above_band_gap_eV": 0.56, "onset_of_direct_absorption_at_10_per_μm_eV": 4.47, "direct_absorption_at_589_nm_per_μm": 0, "efficiency_of_an_ideal_solar_cell_0.5_μm_thick_by_direct_absorption_percent": 0.9}, "structure": {"cell": {"a": 14.293, "b": 10.268, "c": 8.432, "beta": 110.07}, "sites": [["K", "8j", 0.1686, 0.2195, 0.66], ["Al", "4g", 0, 0.3158, 0], ["P", "4i", 0.0597, 0, 0.9419], ["P", "4i", 0.3924, 0, 0.6907], ["S", "4i", 0.0053, 0, 0.6922], ["S", "4i", 0.2687, 0, 0.4884], ["S", "4i", 0.3719, 0, 0.9266], ["S", "8j", 0.0268, 0.3328, 0.2925], ["S", "8j", 0.137, 0.1666, 0.0401]], "relaxed_in": "r²SCAN+rVV10", "starting_structure": "a guess, made by putting other elements into another crystal's structure, and relaxing or resizing it with learned potentials"}, "ground_state": {"method": "r²SCAN+rVV10", "program": "dft", "energy_above_hull_meV_per_atom": 0, "magnetic_order": "none"}, "notes_on_the_results": {"notes": ["Every transition is moved up by 0.69 eV, which makes the least direct gap 3.28 eV, as in HSE06. The band gap in HSE06 is 3.20 eV, and without phonons nothing is absorbed between the two.", "The transition across r²SCAN+rVV10's least direct gap, at a point near k = (0.41, 0, −0.2), is weak: its Kane energy 2|p|²/m is 0.02 eV, as a mean over polarisations. The first transition at that point whose mean Kane energy is 1 eV or more lies 1.62 eV higher.", "Direct absorption that is under 1 per μm, but can still matter in a thick piece, begins at the least direct gap of 3.28 eV.", "Some polarisation reaches 1 per μm at 3.38 eV, and at 4.18 eV all of them do, a spread of 0.80 eV. The first polarisation lies along b and the last nearly perpendicular to the bc plane, 90° apart. In between, the strongest absorption falls back to 1.1 per μm, at 3.68 eV.", "Up to 10 eV, the mean ε₂, smoothed by 0.1 eV, has peaks of 6.2 at 6.1 eV and 7.4 at 8.9 eV."]}, "run_times": {"this_property": ["HSE06 single point with band energies (24 atoms, 18 k-points, bands at 7 k-points): 52 s on 32 vCPUs (Intel Xeon).", "r²SCAN+rVV10 single point with independent-particle optics (24 atoms, 30 k-points, 15-point k-mesh for the optics, 180 bands, k·p interpolation between the k-points): 38 s on 16 vCPUs (Intel Xeon).", "r²SCAN+rVV10 single point with independent-particle optics (24 atoms, 30 k-points, 1 k-point for the optics, 48 empty bands): 33 s on 16 vCPUs (Intel Xeon).", "Together these used 47 vCPU-minutes."]}}